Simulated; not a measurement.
{"formula": "ScHfRu2", "space_group": "Fm-3m", "property": "orbital make-up of the electronic states", "method": {"name": "r²SCAN, with Löwdin's projections of the states", "program": "our DFT code", "known_error": "In our tests on 61 crystals, our DFT code and VASP agreed within 0.05 eV on a centre and 1 point on a share nine times in ten, but another choice of orbitals often changes a share by 10 to 60% of itself, and typically moves a centre by 0.1 eV, or by 0.3 for an early metal's d and 0.7 for a metal's p."}, "notes": ["Our DFT code projects the states on free atoms' orbitals, made orthogonal by Löwdin's method, and our own script averages over energy, so counts and shares are approximate.", "A shell's centre is the mean energy of the middle 80% of its filled states, over all its element's atoms, and its marks are the means around their 10% and 90% points. Its count includes its share of the bonds, so a formally empty shell has one too.", "Energies are from the Fermi level, and states are counted down to −12 eV, or −17 for Sc 3d and Hf 5d. A shell may have gaps between its marks, so its centre is a mean and needn't be a level. Weight in a distant band can pull a mark far out, and the centre too.", "Densities of states are of both spins, and are converged to about 5%, except beside narrow peaks and in dips. Those at the Fermi level are averaged over about 0.1 eV, so beside a steep edge they take in its tail.", "The rest of the states lies in shells that aren't named, such as most elements' outer s, or in no orbital, as between the atoms. Most metals' empty p shells aren't projected on, so their neighbours' counts and shares take in part of that weight.", "The d shell of Sc is wide enough to take in part of the neighbours' states, so its weight in the filled states and at the Fermi level can be too high.", "These states are calculated without spin–orbit coupling, which would split Hf 5d."], "values": {"filled_shells": {"Sc 3d": {"electrons_per_atom": 1.8, "centre_eV": -1.97, "lower_mark_eV": -3.7, "upper_mark_eV": -0.4}, "Hf 5d": {"electrons_per_atom": 2.9, "centre_eV": -2.29, "lower_mark_eV": -3.7, "upper_mark_eV": -0.6}, "Ru 4d": {"electrons_per_atom": 7.5, "centre_eV": -1.98, "lower_mark_eV": -3.5, "upper_mark_eV": -0.7}}, "states_at_the_fermi_level_per_eV_per_atom": 0.43, "mean_states_per_eV_per_atom_in_ranges_from_the_fermi_level": {"−1.5 to 0 eV": 1.28, "−0.3 to 0 eV": 0.57, "0 to 0.3 eV": 0.34, "0 to 1.5 eV": 0.24}, "shares_at_the_fermi_level_percent": {"Ru 4d": 30, "Hf 5d": 23, "Sc 3d": 18, "the rest": 29}, "states_at_the_fermi_level_per_eV_per_atom_of_its_element": {"Sc 3d": 0.31, "Hf 5d": 0.4, "Ru 4d": 0.25}}, "structure": {"cell": {"a": 6.415}, "sites": [["Sc", "4a", 0, 0, 0], ["Hf", "4b", 0.5, 0.5, 0.5], ["Ru", "8c", 0.25, 0.25, 0.25]], "relaxed_in": "r²SCAN", "starting_structure": "a calculated one from the Materials Project"}, "ground_state": {"method": "r²SCAN", "program": "our DFT code", "energy_above_hull_meV_per_atom": 0, "magnetic_order": "none"}, "notes_on_the_results": {"notes": ["Within 1.5 eV of the Fermi level the density of states, per eV and atom and averaged over about 0.1 eV, is highest (2.15) at −1.10 eV. It stays above half of that from −2.53 to −0.83 eV, which reaches beyond those 1.5 eV. Within 1.5 eV of the Fermi level it is lowest (0.083) at +1.10 eV."]}, "run_times": {"this_property": ["Our DFT code, r²SCAN single point with density of states (4 atoms, 10×10×10 k-mesh, 18×18×18 k-mesh for the density of states): 14 s on 4 vCPUs (AMD EPYC)."]}}